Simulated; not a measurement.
{"formula": "PbSe", "space_group": "Fm-3m", "property": "a dopant's or impurity's charge states, levels and formation energy", "of": {"defect": "interstitial Al"}, "series": ["Guests between the atoms in PbSe (Fm-3m)", "Al between the atoms in different crystals"], "results": {"r²SCAN+rVV10": {"method": {"name": "r²SCAN+rVV10 supercell at one k-point, searched from several starting structures in PBEsol, corrected for its size, and set against HSE06's band edges, with the energies of the states that are stable or nearly so from a larger supercell of 128 atoms at four k-points", "program": "VASP 6.6.1 for the supercells and the alignment of the band edges, and our DFT code for the host's permittivities, gap in HSE06 and competing phases, with our own scripts for the search, the relaxations and the size correction", "known_error": "As it's run here, against 10 measured levels of interstitials (all in Si or Ge), this method was 0.08 eV off on average, or 7% of the gap (18% at worst), where guessing mid-gap is 27% off. Any that it didn't find in the gap (2) count as at its edge. That passed our mark. For impurities of all sorts it missed our pass mark in Ge, since it lacked over a fifth of the levels and it often mistook the change from one guest to another: 29 levels were 24% of the gap off on average, and mostly too high. The tests of the method as it's run here weren't blind: the calculation, and our rules for which values count, were refined after results on those cases had been seen, though nothing was fitted to them. Formation energies were checked only for 8 interstitial 3d metals in Si, and were 0.43 eV (16%) from measured ones on average, and mostly too low.", "formation_energies": "They are VASP's, all lowered by 0.02 eV, which is our DFT code's difference from it on single points at a charge of +3, each with its own elements. That is because VASP's PAW files here are lighter."}, "values": {"host_band_gap_in_HSE06_eV": 0.72, "stable_charges": [3, 2, 1, 0], "further_charges_may_be_stable": true, "transition_levels": [{"charges": "+3/+2", "rests_on": "a hydrogen-like model with r²SCAN's band mass", "above_valence_band_eV": 0.71, "below_conduction_band_eV": 0.01, "kind": "shallow donor"}, {"charges": "+2/+1", "rests_on": "a hydrogen-like model with r²SCAN's band mass", "above_valence_band_eV": 0.72, "below_conduction_band_eV": 0.0, "kind": "shallow donor"}, {"charges": "+1/0", "rests_on": "a hydrogen-like model with r²SCAN's band mass", "above_valence_band_eV": 0.72, "below_conduction_band_eV": 0.0, "kind": "shallow donor"}], "formation_energy_with_fermi_level_at_valence_band_top_eV": {"+3": -0.88, "+2": -0.16, "+1": 0.55, "0": 1.27}, "formation_energy_with_fermi_level_in_mid_gap_eV": 0.2, "growth_for_these_energies": {"chemical_potentials_from_elements_at_0_K_eV": {"Al": 0.0}}}, "bader_charges": {"method": "Bader's partition of r²SCAN+rVV10's density in our DFT code, on VASP's structures and spins, in units of e. They are usually much smaller than formal charges.", "by_the_cell's_charge": {"+3": {"guest": 2.21, "nearest_neighbours": [{"element": "Se", "count": 4, "mean_charge": -1.17, "in_the_perfect_crystal": -0.96}]}}}, "second_code": {"method": "Our DFT code repeated the stable states in r²SCAN+rVV10 as single points on VASP's structures and spins, with its own PAW files and its own energies of the elements. It then searched each for a lower electronic state, with the spin free and the atoms held. The structures, the band edges, any change in a larger supercell and any hydrogen-like estimate are taken from the first calculation, so those aren't checked.", "formation_energy_from_the_elements_in_mid_gap": {"VASP_eV": 0.23, "dft_eV": 0.2, "difference_as_percent": -9.3}, "search_by_charge": {"+3": "It found no state more than 0.05 eV lower."}}}, "HSE06": {"method": {"name": "HSE06 supercell at one k-point, with the atoms relaxed from where r²SCAN+rVV10 left them after a search in PBEsol, and corrected for its size, with r²SCAN+rVV10's changes of energy in a larger supercell of 128 atoms at four k-points", "program": "Our DFT code, after the semilocal runs in VASP 6.6.1, with our own scripts for the search, the relaxations and the size correction", "known_error": "As it's run here, against 9 measured levels of interstitials (all in Si or Ge), this method was 0.13 eV off on average, or 12% of the gap (28% at worst), where guessing mid-gap is 26% off. Any that it didn't find in the gap (2) count as at its edge. That missed our pass mark, since it lacked over a fifth of the levels. It gave no value for 1 more. For impurities of all sorts it missed our pass mark in Ge, since it lacked over a fifth of the levels and it often mistook the change from one guest to another: 30 levels were 24% of the gap off on average, and mostly too high. The tests of the method as it's run here weren't blind: the calculation, and our rules for which values count, were refined after results on those cases had been seen, though nothing was fitted to them."}, "values": {"host_band_gap_eV": 0.72, "stable_charges": [3, 2, 1, 0], "further_charges_may_be_stable": true, "transition_levels": [{"charges": "+3/+2", "rests_on": "a hydrogen-like model with r²SCAN's band mass", "above_valence_band_eV": 0.72, "below_conduction_band_eV": 0.0, "kind": "shallow donor"}, {"charges": "+2/+1", "rests_on": "a hydrogen-like model with r²SCAN's band mass", "above_valence_band_eV": 0.72, "below_conduction_band_eV": 0.0, "kind": "shallow donor"}, {"charges": "+1/0", "rests_on": "a hydrogen-like model with r²SCAN's band mass", "above_valence_band_eV": 0.72, "below_conduction_band_eV": 0.0, "kind": "shallow donor"}]}}, "DD-RSH-CAM": {"method": {"name": "DD-RSH-CAM supercell at one k-point, with the atoms relaxed from where r²SCAN+rVV10 left them after a search in PBEsol, and corrected for its size, with r²SCAN+rVV10's changes of energy in a larger supercell of 128 atoms at four k-points", "program": "Our DFT code, after the semilocal runs in VASP 6.6.1, with our own scripts for the search, the relaxations and the size correction", "known_error": "As it's run here, against 9 measured levels of interstitials (all in Si or Ge), this method was 0.23 eV off on average, or 20% of the gap (54% at worst), and mostly too high, where guessing mid-gap is 26% off. Any that it didn't find in the gap (2) count as at its edge. That missed our pass mark, since it lacked over a fifth of the levels. It gave no value for 1 more. For impurities of all sorts it missed our pass mark in Ge, since it lacked over a fifth of the levels and it often mistook the change from one guest to another: 30 levels were 23% of the gap off on average, and mostly too high. The tests of the method as it's run here weren't blind: the calculation, and our rules for which values count, were refined after results on those cases had been seen, though nothing was fitted to them."}, "values": {"host_band_gap_eV": 0.54, "stable_charges": [3, 2, 1, 0], "further_charges_may_be_stable": true, "transition_levels": [{"charges": "+3/+2", "rests_on": "a hydrogen-like model with r²SCAN's band mass", "above_valence_band_eV": 0.54, "below_conduction_band_eV": 0.0, "kind": "shallow donor"}, {"charges": "+2/+1", "rests_on": "a hydrogen-like model with r²SCAN's band mass", "above_valence_band_eV": 0.54, "below_conduction_band_eV": 0.0, "kind": "shallow donor"}, {"charges": "+1/0", "rests_on": "a hydrogen-like model with r²SCAN's band mass", "above_valence_band_eV": 0.54, "below_conduction_band_eV": 0.0, "kind": "shallow donor"}]}}}, "agreement": "The functionals r²SCAN+rVV10, HSE06 and DD-RSH-CAM agree that this defect can turn positive (a donor level), and that it is stable at a charge of +3, +2, +1 and 0. A level counts here however deep it is, and needn't dope the crystal. Further charges may be stable in each. Of the levels that can be compared, (+3/+2) differs most: r²SCAN+rVV10, HSE06 and DD-RSH-CAM make it shallow by the same hydrogen-like model, and differ by 1% of the gap. These results aren't independent: the hybrids start from r²SCAN+rVV10's structures and spins, or from each other's, and try no other charge, and r²SCAN+rVV10 takes HSE06's band edges.", "formation_energy_from_the_elements_in_mid_gap": {"about": "The guest comes from its element at 0 K, and any atom that it replaces returns to its own, so no compound limits their chemical potentials. The Fermi level is in the middle of HSE06's gap, and each method has its own lowest charge there. The elements have r²SCAN's structures and magnetic orders in each method, but for weak moments and moves worth under 0.05 eV, and any change that r²SCAN found in a larger supercell is added in each. Unless it's noted otherwise, the r²SCAN and rev-vdW-DF2 values are VASP's, shifted by our DFT code's difference from it on single points in r²SCAN. The HSE06 value comes from the same code and supercells as its levels, with no dispersion forces. The rev-vdW-DF2 value comes from single points in VASP on r²SCAN's structures and spins, at each charge within 0.5 eV of the lowest in r²SCAN. HSE06's and rev-vdW-DF2's formation energies haven't been checked against measurements.", "r²SCAN+rVV10": {"program": "VASP, shifted towards our DFT code", "charge": 3, "energy_eV": 0.2}, "HSE06": {"program": "our DFT code", "charge": 3, "energy_eV": 0.04, "by_charge_with_fermi_level_at_valence_band_top_eV": {"+3": -1.04}}, "rev-vdW-DF2": {"program": "VASP, shifted towards our DFT code", "charge": 3, "energy_eV": 0.32}, "agreement": {"on_the_sign": "too near zero to tell", "spread_eV": 0.28, "spread_as_percent_of_the_mean_size": 150}}, "explaining_quantities": {"about": "These are for the first supercell, and the charges that came out stable, except those whose energy is only an estimate. Each functional relaxes from the last one's structure, and stops once it's predicted to gain under 8 meV more (16 in r²SCAN, after its first step), so distances may be a few hundredths of an Å off its own minimum, or still the last one's. One k-point can split bonds that should be equal, by as much as 6% for a soft centre in a narrow gap, and so a splitting of that size doesn't show a real distortion. A guest's move off its site may be false too. Orbitals are Kohn–Sham ones at the supercell's one k-point, which misses the band edges, and count from that functional's own valence-band top with no correction for the cell's charge, so they aren't transition levels. The nearest atoms needn't all be bonded.", "host_band_edges_on_r²SCAN+rVV10's_structure_with_the_mean_potentials_aligned": {"r²SCAN+rVV10": {"valence_band_top_eV": 0.0, "conduction_band_bottom_eV": 0.57}, "HSE06": {"valence_band_top_eV": -0.12, "conduction_band_bottom_eV": 0.6}}, "host_static_permittivity_in_r²SCAN_principal_values": [215.4, 215.4, 215.4], "r²SCAN+rVV10": {"moments_and_shares": "within VASP's atomic spheres", "by_charge": {"+3": {"nearest_atoms_Å": {"Se": [2.4, 2.4, 2.41, 2.41]}, "largest_move_of_a_host_atom_Å": 0.49, "the_cell's_moment_μB": 0, "highest_filled_orbital": {"eV": -0.39, "percent_on_the_guest": 0}, "lowest_empty_orbital": {"eV": 0.76, "percent_on_the_guest": 2}}}}, "HSE06": {"moments_and_shares": "Hirshfeld's and Voronoi's, in our DFT code", "by_charge": {"+3": {"nearest_atoms_Å": {"Se": [2.41, 2.41, 2.41, 2.41]}, "largest_move_of_a_host_atom_Å": 0.47, "the_cell's_moment_μB": 0, "highest_filled_orbital": {"eV": -0.44, "percent_on_the_guest": 0}, "lowest_empty_orbital": {"eV": 0.95, "percent_on_the_guest": 2}}}}, "DD-RSH-CAM": {"moments_and_shares": "Hirshfeld's and Voronoi's, in our DFT code", "by_charge": {"+3": {"nearest_atoms_Å": {"Se": [2.41, 2.41, 2.42, 2.42]}, "largest_move_of_a_host_atom_Å": 0.47, "the_cell's_moment_μB": 0, "highest_filled_orbital": {"eV": -0.47, "percent_on_the_guest": 0}, "lowest_empty_orbital": {"eV": 0.76, "percent_on_the_guest": 2}}}}}, "structure": {"host": {"relaxed_in": "r²SCAN+rVV10", "relaxed_by": "our DFT code", "cell": {"a": 6.141}, "sites": [["Pb", "4a", 0, 0, 0], ["Se", "4b", 0.5, 0.5, 0.5]], "starting_structure": "a measured one from the Crystallography Open Database"}, "defect_in_r²SCAN+rVV10": {"supercell_vectors_Å": [[9.211, 0.0, -9.211], [0.0, 9.211, -9.211], [9.211, 9.211, 0.0]], "the_16_nearest_atoms_from_the_guest_by_charge_Å": {"+3": [["Se", 1.41, 1.33, -1.42], ["Se", -1.42, 1.33, 1.41], ["Se", 1.39, -1.38, 1.4], ["Se", -1.4, -1.37, -1.4], ["Pb", 1.8, 1.8, 1.8], ["Pb", -1.81, 1.79, -1.81], ["Pb", 1.78, -1.86, -1.79], ["Pb", -1.79, -1.86, 1.78], ["Pb", 1.53, 4.56, -1.54], ["Pb", -1.54, 4.56, 1.53], ["Pb", 4.62, 1.51, -1.56], ["Pb", -1.56, 1.51, 4.62], ["Pb", 1.55, 1.51, -4.63], ["Pb", -4.63, 1.51, 1.55], ["Pb", 1.54, -4.64, 1.54], ["Pb", 4.63, -1.58, 1.54]]}}}, "notes": {"on all the methods": ["Charges from +3 to +1 were calculated, in a supercell of 54 atoms whose images lie 13.0 Å apart. There, at one mean-value k-point, away from Γ, VASP relaxed 68 defect structures with PBEsol, and then, with r²SCAN+rVV10, the best at each charge that the defect held. A relaxation stops, often at its first step in the second functional, once it is predicted to gain under 4 meV more in the first or 8 meV in the second (16 after its first step), and that gain is counted. One that runs out of steps may have up to 50 meV left. The size correction (after Kumagai and Oba) uses a static permittivity of over 200. Of the structures in PBEsol, 56 began from random places, at charges of +3, +2 and +1, and three of these came to no usable end. An earlier best structure at each such charge was also relaxed further in PBEsol, towards a tolerance of 0.2 meV. Where PBEsol left other forms near the best there, the lowest few were relaxed in r²SCAN+rVV10 too. Last, two in PBEsol began from the best structure of a nearby charge. That stage, with its finds carried to nearby charges, lowered the first supercell's own state by 0.33 eV at +1.", "No run was made at a charge of 0, so a deeper state there isn't ruled out. No run was made at a negative charge, since the search stops where PBEsol shows no level of the defect's own for more electrons, so such a state isn't ruled out.", "Only its likeliest places and some random ones were calculated, so a lower one may have been missed.", "A guest that takes a host atom's site, and leaves that atom between the others, can count as this defect too, but the search often misses such forms. The values aren't compared with those of the two as separate defects, which may cost less.", "Only the nearest neighbours are listed, so longer bonds may be left out.", "Every value leaves out spin–orbit coupling, which in r²SCAN+rVV10 narrows the host's gap by 0.54 eV (95%).", "The host was relaxed with its symmetry kept. On a coarser k-mesh that both codes took, VASP's gap with the supercell's PAW files differs from our DFT code's in HSE06 by +0.020 eV (+2.7%), and in DD-RSH-CAM by +0.061 eV (+11.4%). The conduction-band bottom is set by our DFT code's gap, so depths below it from VASP's cells would change by as much against VASP's own.", "DD-RSH-CAM's share of exact exchange comes from the electronic permittivity in r²SCAN, and wasn't made self-consistent. Fitted to the screening in the random-phase approximation on r²SCAN's bands, its inverse range is 1.19 Å⁻¹.", "Spin–orbit coupling closes the host's gap in r²SCAN, or nearly does, and may invert its bands, so that gap's change may understate how far the edges move.", "The search can still miss a lower structure. In 91 settled defects of a random sample, twelve further random starting structures at each charge that they held lowered the least energy at some Fermi level by over 0.1 eV in 11, in r²SCAN's first supercell. The median of those falls was 0.4 eV (17% of the gap), and the largest 1.9 eV. Counting unstable charges too, 27 of 424 states fell by over 0.1 eV. This record's search had one more round than was tested there, and how often that still misses a structure wasn't measured.", "At a charge of +1, the search's last stage replaced its earlier state, for a gain of under 0.5 eV. That earlier state could still be the lower in a larger supercell or a hybrid.", "To scale any error here, 0.1 eV is 14% of this crystal's gap in HSE06. The tests and other runs of ours that the methods' notes cite mostly used earlier builds of the programs."], "on r²SCAN+rVV10": ["Aligned by the mean electrostatic potential, HSE06's valence-band top lies 0.12 eV below r²SCAN+rVV10's, and its conduction-band bottom 0.03 eV above r²SCAN+rVV10's, whose gap is 0.57 eV with the supercell's settings. Unless it is said below, a deep level stays put while those edges move, so its depth changes by that edge's shift.", "With r²SCAN+rVV10, VASP also relaxed the states that are stable or nearly so in a larger supercell, of 128 atoms whose images lie 17.4 Å apart, and corrected them likewise. That changed their energies by −0.01 eV at +3, +0.20 eV at +2 and +0.26 eV at +1. In that cell they and the perfect crystal were last relaxed with four k-points in place of one, which by itself changed their energies by up to 0.03 eV, except that a state with a trapped or a widely spread carrier kept one, and takes that change from a state without it. The results include those changes, while the structures are the first cell's. Any other charge takes the change of the nearest one that was repeated. Counting from the valence-band top, the first cell alone gave (+3/+1) at 0.67 eV; (+1/0) shallow, under 0.01 eV from the conduction-band bottom by a hydrogen-like model.", "The level (+3/+2) is shallow: no deeper state of its electron was found by a search that began in PBEsol, and a hydrogen-like model with a calculated band mass of 0.17 free-electron masses binds it by under 0.01 eV. The level (+2/+1) is shallow: no deeper state of its electron was found by a search that began in PBEsol, and a hydrogen-like model with a calculated band mass of 0.17 free-electron masses binds it by under 0.01 eV. The level (+1/0) is shallow: no supercell had that charge, and a hydrogen-like model with a calculated band mass of 0.17 free-electron masses binds it by under 0.01 eV.", "At a charge of +3, it has 4 Se at 2.40 Å.", "At a charge of +1 it or the atoms near it can rearrange, but the best such structure that was found misses being stable by 0.18 eV where it comes nearest: it has 3 Se at 2.40 Å and 1 Pb at 2.68 Å, and one Pb atom has moved 1.5 Å away from it.", "The formation energies count from the elements at 0 K, and not from a real growth, since a compound that limits that is held out so that predictions can be checked on it. So they don't tell how readily the defect forms, and may be below zero."], "on HSE06": ["Our DFT code then relaxed the perfect cell and three of the defect's structures in HSE06, on the same lattice but without dispersion forces. The perfect cell's atoms hardly moved. The valence-band top is the perfect cell's highest level, moved by HSE06's step from its k-point to the true top, and the gap of 0.7 eV is HSE06's by our DFT code.", "At each structure's end our DFT code searched for a lower electronic state, with the net spin free. The atoms were held in that search, so it can miss a state that is lower only once they have moved. For the states that count it found none more than 0.03 eV lower.", "With r²SCAN+rVV10, VASP also relaxed the states that are stable or nearly so in a larger supercell, of 128 atoms whose images lie 17.4 Å apart, and corrected them likewise. That changed their energies by −0.01 eV at +3, +0.20 eV at +2 and +0.26 eV at +1. In that cell they and the perfect crystal were last relaxed with four k-points in place of one, which by itself changed their energies by up to 0.03 eV, except that a state with a trapped or a widely spread carrier kept one, and takes that change from a state without it. HSE06 wasn't run in that cell, and its energies at those charges are given the same changes. Any other charge takes the change of the nearest one that was repeated.", "As the Fermi level rises through the gap, the defect's charge goes from +3 to +2, then +1, then 0. (+3/+2) is shallow: no deeper state of its electron was found, and a hydrogen-like model with a calculated band mass of 0.17 free-electron masses binds it by under 0.01 eV. (+2/+1) is shallow: no deeper state of its electron was found, and a hydrogen-like model with a calculated band mass of 0.17 free-electron masses binds it by under 0.01 eV. (+1/0) is shallow: no supercell had that charge, and a hydrogen-like model with a calculated band mass of 0.17 free-electron masses binds it by under 0.01 eV. No negative state was found to be stable in the gap.", "Counting from the valence-band top, the study from r²SCAN+rVV10's energies, in the same gap, has (+3/+2) shallow, under 0.01 eV from the conduction-band bottom by a hydrogen-like model; (+2/+1) shallow, under 0.01 eV from the conduction-band bottom by a hydrogen-like model; (+1/0) shallow, under 0.01 eV from the conduction-band bottom by a hydrogen-like model.", "At a charge of +3, it has 4 Se at 2.41 Å.", "At a charge of +1 it can rearrange, but the best such structure that was found misses being stable by 0.24 eV where it comes nearest: it has 3 Se at 2.41 Å and 1 Pb at 2.68 Å, and one Pb atom has moved 1.5 Å away from it.", "The defect's own relaxation in HSE06 gained 0.01 eV at +3, 0.01 eV at +2 and 0.02 eV at +1.", "A shallow level's depth isn't the hybrid's own, since the model takes the mass and permittivity that the study in r²SCAN used."], "on DD-RSH-CAM": ["Our DFT code then relaxed the perfect cell and three of the defect's structures in DD-RSH-CAM, on the same lattice but without dispersion forces. The perfect cell's atoms hardly moved. The valence-band top is the perfect cell's highest level, moved by DD-RSH-CAM's step from its k-point to the true top, and the gap of 0.5 eV is DD-RSH-CAM's by our DFT code. DD-RSH-CAM's share of exact exchange falls from 100% at short range to 6% at long range, which is the inverse of the crystal's electronic permittivity, and is half way between at 0.4 Å.", "At each structure's end our DFT code searched for a lower electronic state, with the net spin free. The atoms were held in that search, so it can miss a state that is lower only once they have moved. For the states that count it found none more than 0.03 eV lower.", "With r²SCAN+rVV10, VASP also relaxed the states that are stable or nearly so in a larger supercell, of 128 atoms whose images lie 17.4 Å apart, and corrected them likewise. That changed their energies by −0.01 eV at +3, +0.20 eV at +2 and +0.26 eV at +1. In that cell they and the perfect crystal were last relaxed with four k-points in place of one, which by itself changed their energies by up to 0.03 eV, except that a state with a trapped or a widely spread carrier kept one, and takes that change from a state without it. DD-RSH-CAM wasn't run in that cell, and its energies at those charges are given the same changes. Any other charge takes the change of the nearest one that was repeated.", "As the Fermi level rises through the gap, the defect's charge goes from +3 to +2, then +1, then 0. (+3/+2) is shallow: no deeper state of its electron was found, and a hydrogen-like model with a calculated band mass of 0.17 free-electron masses binds it by under 0.01 eV. (+2/+1) is shallow: no deeper state of its electron was found, and a hydrogen-like model with a calculated band mass of 0.17 free-electron masses binds it by under 0.01 eV. (+1/0) is shallow: no supercell had that charge, and a hydrogen-like model with a calculated band mass of 0.17 free-electron masses binds it by under 0.01 eV. No negative state was found to be stable in the gap.", "Counting from the valence-band top, the study from r²SCAN+rVV10's energies, in HSE06's gap of 0.7 eV, has (+3/+2) shallow, under 0.01 eV from the conduction-band bottom by a hydrogen-like model; (+2/+1) shallow, under 0.01 eV from the conduction-band bottom by a hydrogen-like model; (+1/0) shallow, under 0.01 eV from the conduction-band bottom by a hydrogen-like model.", "At a charge of +3, it has 4 Se at 2.41 Å.", "At a charge of +1 it can rearrange, but the best such structure that was found misses being stable by 0.33 eV where it comes nearest: it has 3 Se at 2.41 Å and 1 Pb at 2.68 Å, and one Pb atom has moved 1.5 Å away from it.", "The defect's own relaxation in DD-RSH-CAM gained 0.01 eV at +3, 0.01 eV at +2 and 0.02 eV at +1.", "A shallow level's depth isn't the hybrid's own, since the model takes the mass and permittivity that the study in r²SCAN used."]}, "run_times": ["HSE06 single point, with a search for lower states, in our DFT code (54 atoms): 208 s on 8 vCPUs (AMD EPYC).", "HSE06 relaxation, with a search for lower states, in our DFT code, 4 runs (54 to 55 atoms): 107 to 1,029 s each on 8 vCPUs (AMD EPYC, Intel Xeon).", "HSE06 band edges of the host in our DFT code (2 atoms): 6 s on 16 vCPUs (AMD EPYC).", "DD-RSH-CAM single point, with a search for lower states, in our DFT code (54 atoms): 393 s on 8 vCPUs (AMD EPYC).", "DD-RSH-CAM relaxation, with a search for lower states, in our DFT code, 4 runs (54 to 55 atoms): 129 to 1,305 s each on 8 vCPUs (AMD EPYC, Intel Xeon).", "DD-RSH-CAM band edges of the host in our DFT code (2 atoms): 6 s on 16 vCPUs (AMD EPYC).", "HSE06 single point of a reference in our DFT code (1 atoms): 11 s on 8 vCPUs (AMD EPYC).", "r²SCAN+rVV10 single point, with a search for lower states, in our DFT code, 2 runs (54 to 55 atoms): 60 to 101 s each on 8 vCPUs (AMD EPYC, Intel Xeon).", "r²SCAN+rVV10 single point of a reference in our DFT code (1 atoms): 2 s on 8 vCPUs (AMD EPYC)."]}